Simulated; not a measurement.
{"material": "amorphous Al₀.₆Ti₀.₄O₁.₇ on monolayer MoTe₂", "family": "amorphous insulators on monolayer channels", "design": {"channel": "MoTe2", "host": "Al", "guest": "Ti", "share": 0.4, "nitrogen": 0}, "what": "one cell of amorphous Al₀.₆Ti₀.₄O₁.₇", "formula": "Al26Ti17O73", "method": "Quenched from the melt with the learned potential PET-MAD, which also gave the vibrations, and relaxed with its cell in r²SCAN (our DFT code). The gap with vibrations is from one snapshot, so its difference from the gap at rest is noisy. A gap is at Γ. It passes over one filled level for every 20 anions, and up to as many empty ones that are spread over fewer than ten atoms. The optical permittivity is from r²SCAN in VASP.", "check_against_measurements": {"summary": "This method failed its check, against 20 barriers for holes by photoemission on MoS₂ and WS₂ of one or more layers. A change of insulator was 1.31 eV off (root mean square), where 0.5 was allowed and predicting no change gives 1.28. The values were 1.0 eV off, and the worst, one each of TiO₂ and ZnO, 2.5 eV. Three changes of channel on silica were 0.95 eV off, against 0.57. Six conduction edges by internal photoemission were from 0.4 eV too low to 1.4 eV too high. These figures are from before hydrogen was tethered to the anions in the melt. The channel's gap, which the barrier for electrons subtracts, is unchecked, as are the density, the permittivity and the bonds.", "properties": {}}, "caveats": ["By our own rule, a cell is partly crystallised if its cations' strongest Bragg peak is over half a perfect crystal's. Glassy ones have 0.15 to 0.4 of it, and some lie between.", "The hybrid's gaps of these glasses can miss those of real films by about 2 eV either way. Silica's is 9.9 eV against a measured 8.9 (Afanas'ev and Stesmans, 2000)."], "quench_ps": 13.8, "partly_crystallised": false, "density_g_cm3": 3.024, "optical_permittivity_zz": 3.33, "gap_ev": {"r2scan": 3.386, "hse06": 4.725, "dielectric_dependent_pbe0": 6.031, "dielectric_dependent_pbe0_with_vibrations": 6.009}, "cations": {"Al": {"anions_around": 4.385, "median_bond_angstrom": 1.798}, "Ti": {"anions_around": 5.353, "median_bond_angstrom": 1.918}}, "largest_force_left_ev_angstrom": 0.047, "structure_from_learned_potential": {"lattice_angstrom": [[11.512, 0.0, 0.0], [0.0, 11.512, 0.0], [0.0, 0.0, 11.512]], "sites_fractional": [["Al", 0.0179, 0.9882, 0.8619], ["O", 0.2176, 0.8743, 0.5913], ["O", 0.5977, 0.5837, 0.739], ["O", 0.5773, 0.3202, 0.7486], ["O", 0.4879, 0.9568, 0.6276], ["O", 0.9736, 0.1267, 0.9199], ["Al", 0.8304, 0.8373, 0.9438], ["Al", 0.8699, 0.4264, 0.7311], ["O", 0.2902, 0.5081, 0.8251], ["Ti", 0.5673, 0.0855, 0.5682], ["O", 0.7226, 0.968, 0.9782], ["O", 0.5831, 0.4072, 0.5018], ["Ti", 0.9817, 0.206, 0.4745], ["Ti", 0.4232, 0.6099, 0.7601], ["O", 0.0062, 0.4976, 0.7267], ["O", 0.3484, 0.2493, 0.7891], ["O", 0.1224, 0.0737, 0.7844], ["Ti", 0.4269, 0.8226, 0.9855], ["O", 0.8203, 0.5189, 0.8475], ["O", 0.6643, 0.1994, 0.9117], ["Al", 0.8477, 0.9517, 0.4056], ["Al", 0.0223, 0.2093, 0.7847], ["O", 0.8915, 0.9099, 0.8168], ["O", 0.2742, 0.3843, 0.0372], ["Al", 0.9056, 0.8328, 0.6673], ["Al", 0.466, 0.6516, 0.1886], ["O", 0.687, 0.3431, 0.1071], ["O", 0.7904, 0.65, 0.1616], ["O", 0.6292, 0.0943, 0.1517], ["O", 0.9454, 0.7285, 0.9416], ["O", 0.8923, 0.6429, 0.3488], ["O", 0.36, 0.5589, 0.1153], ["O", 0.925, 0.4388, 0.22], ["O", 0.3476, 0.7235, 0.2582], ["Al", 0.7669, 0.9875, 0.1312], ["Ti", 0.2395, 0.0206, 0.1204], ["O", 0.8757, 0.2752, 0.7683], ["O", 0.2732, 0.1191, 0.233], ["O", 0.0426, 0.1907, 0.6269], ["Al", 0.3136, 0.4283, 0.1871], ["Al", 0.9499, 0.6114, 0.8367], ["O", 0.7107, 0.4591, 0.3415], ["Ti", 0.6029, 0.0229, 0.8772], ["O", 0.2873, 0.0804, 0.6587], ["O", 0.5417, 0.6138, 0.3175], ["O", 0.3838, 0.7441, 0.6979], ["Ti", 0.2931, 0.0919, 0.8389], ["Al", 0.5561, 0.415, 0.0928], ["O", 0.6587, 0.0704, 0.7348], ["O", 0.0093, 0.7347, 0.573], ["Al", 0.3349, 0.2283, 0.6356], ["Al", 0.8218, 0.5313, 0.2663], ["Al", 0.0514, 0.3657, 0.2264], ["Ti", 0.355, 0.901, 0.6766], ["O", 0.0566, 0.2847, 0.0879], ["Al", 0.7253, 0.6352, 0.8056], ["O", 0.1147, 0.3212, 0.8489], ["O", 0.467, 0.3865, 0.2171], ["Ti", 0.7096, 0.2023, 0.0634], ["Al", 0.4872, 0.2671, 0.8633], ["Al", 0.9886, 0.1481, 0.0722], ["O", 0.6944, 0.2317, 0.347], ["Al", 0.1525, 0.7338, 0.6248], ["O", 0.8849, 0.0894, 0.45], ["O", 0.5844, 0.5601, 0.1], ["O", 0.7156, 0.7253, 0.9323], ["O", 0.2016, 0.8957, 0.2116], ["O", 0.8448, 0.7022, 0.7328], ["O", 0.0033, 0.9513, 0.6362], ["O", 0.466, 0.1127, 0.895], ["O", 0.4629, 0.1963, 0.5647], ["O", 0.5359, 0.7672, 0.0997], ["O", 0.1228, 0.0736, 0.4476], ["O", 0.7535, 0.9774, 0.2863], ["O", 0.3755, 0.9474, 0.0604], ["O", 0.0505, 0.2436, 0.3265], ["Ti", 0.306, 0.4794, 0.5419], ["O", 0.2491, 0.3385, 0.5796], ["Ti", 0.7162, 0.2329, 0.7292], ["Ti", 0.2241, 0.7489, 0.1756], ["Ti", 0.7314, 0.3358, 0.4543], ["O", 0.3183, 0.9368, 0.8305], ["O", 0.2186, 0.6022, 0.5867], ["O", 0.3758, 0.4768, 0.4033], ["Ti", 0.5318, 0.4684, 0.3563], ["O", 0.4384, 0.6393, 0.9139], ["O", 0.8561, 0.8627, 0.103], ["O", 0.0713, 0.064, 0.1664], ["O", 0.0631, 0.7017, 0.1645], ["O", 0.9472, 0.8519, 0.3365], ["O", 0.433, 0.4882, 0.6443], ["O", 0.0842, 0.5731, 0.9148], ["O", 0.5777, 0.0361, 0.424], ["O", 0.122, 0.7509, 0.7761], ["Al", 0.3598, 0.5024, 0.9675], ["Al", 0.1735, 0.286, 0.9893], ["O", 0.7008, 0.2015, 0.5771], ["O", 0.8257, 0.8486, 0.5232], ["Ti", 0.113, 0.7496, 0.9314], ["O", 0.0933, 0.906, 0.9633], ["Al", 0.668, 0.6793, 0.0708], ["O", 0.2615, 0.7512, 0.0149], ["Al", 0.923, 0.7458, 0.4521], ["Al", 0.5889, 0.4469, 0.6523], ["Ti", 0.9235, 0.7489, 0.2066], ["Al", 0.1381, 0.4733, 0.8118], ["O", 0.1849, 0.4255, 0.2563], ["O", 0.8901, 0.3328, 0.4809], ["O", 0.5295, 0.8824, 0.8799], ["O", 0.2281, 0.1392, 0.982], ["Al", 0.1342, 0.1172, 0.3003], ["O", 0.8445, 0.1268, 0.1137], ["O", 0.4819, 0.3888, 0.9602], ["Ti", 0.1273, 0.0313, 0.6035], ["Al", 0.65, 0.0935, 0.3073], ["O", 0.7451, 0.4119, 0.6465]]}, "structure_after_r2scan": {"lattice_angstrom": [[11.68, -0.157, -0.35], [-0.157, 11.477, -0.176], [-0.35, -0.176, 11.007]], "sites_fractional": [["Al", 0.0137, 0.9762, 0.834], ["O", 0.2101, 0.8605, 0.5947], ["O", 0.5898, 0.5741, 0.7379], ["O", 0.576, 0.3176, 0.756], ["O", 0.4769, 0.9509, 0.6068], ["O", 0.9732, 0.1143, 0.9062], ["Al", 0.8243, 0.8325, 0.9392], ["Al", 0.869, 0.4205, 0.7215], ["O", 0.2803, 0.5135, 0.8307], ["Ti", 0.5522, 0.0856, 0.5547], ["O", 0.727, 0.9606, 0.9695], ["O", 0.5745, 0.3994, 0.4933], ["Ti", 0.972, 0.2045, 0.4777], ["Ti", 0.4177, 0.6034, 0.7619], ["O", 0.0028, 0.4945, 0.7278], ["O", 0.3334, 0.252, 0.7789], ["O", 0.135, 0.0782, 0.7901], ["Ti", 0.4294, 0.8408, 0.9911], ["O", 0.8205, 0.5078, 0.8493], ["O", 0.7061, 0.1954, 0.9159], ["Al", 0.8449, 0.9416, 0.3979], ["Al", 0.0218, 0.2088, 0.7866], ["O", 0.8769, 0.8957, 0.8092], ["O", 0.2745, 0.399, 0.0561], ["Al", 0.9018, 0.8155, 0.6649], ["Al", 0.4766, 0.6737, 0.2068], ["O", 0.6869, 0.3659, 0.0984], ["O", 0.7913, 0.6398, 0.1464], ["O", 0.6406, 0.1036, 0.1302], ["O", 0.9387, 0.7233, 0.9564], ["O", 0.9162, 0.6294, 0.3281], ["O", 0.354, 0.5824, 0.1387], ["O", 0.9122, 0.4123, 0.2109], ["O", 0.3741, 0.7591, 0.2788], ["Al", 0.7739, 0.9911, 0.1241], ["Ti", 0.2584, 0.0357, 0.1375], ["O", 0.8771, 0.271, 0.7588], ["O", 0.2777, 0.1367, 0.261], ["O", 0.0464, 0.1825, 0.6276], ["Al", 0.313, 0.4502, 0.2197], ["Al", 0.9475, 0.6032, 0.8471], ["O", 0.7153, 0.4653, 0.3456], ["Ti", 0.6055, 0.0368, 0.8852], ["O", 0.2854, 0.072, 0.6468], ["O", 0.5522, 0.632, 0.3433], ["O", 0.385, 0.7375, 0.6955], ["Ti", 0.2932, 0.0949, 0.8423], ["Al", 0.5533, 0.4233, 0.0926], ["O", 0.6433, 0.074, 0.7312], ["O", 0.0059, 0.7247, 0.5717], ["Al", 0.3222, 0.2228, 0.6182], ["Al", 0.8233, 0.5199, 0.2514], ["Al", 0.048, 0.3624, 0.2309], ["Ti", 0.3563, 0.8932, 0.6733], ["O", 0.0619, 0.2776, 0.09], ["Al", 0.7258, 0.6206, 0.8001], ["O", 0.1149, 0.3226, 0.856], ["O", 0.4708, 0.3934, 0.2169], ["Ti", 0.733, 0.2229, 0.0764], ["Al", 0.4685, 0.2822, 0.8554], ["Al", 0.9961, 0.1374, 0.0653], ["O", 0.7066, 0.2313, 0.332], ["Al", 0.148, 0.7185, 0.6298], ["O", 0.8812, 0.0797, 0.4562], ["O", 0.575, 0.5712, 0.1159], ["O", 0.7085, 0.7199, 0.9243], ["O", 0.2204, 0.9085, 0.2234], ["O", 0.8435, 0.6833, 0.7271], ["O", 0.0113, 0.9373, 0.6674], ["O", 0.4757, 0.1346, 0.8991], ["O", 0.4532, 0.1971, 0.5615], ["O", 0.5452, 0.7806, 0.1064], ["O", 0.1147, 0.0538, 0.4469], ["O", 0.7435, 0.974, 0.2796], ["O", 0.3914, 0.9667, 0.0751], ["O", 0.0486, 0.2406, 0.335], ["Ti", 0.295, 0.4712, 0.5194], ["O", 0.2413, 0.3249, 0.5418], ["Ti", 0.7132, 0.2314, 0.7334], ["Ti", 0.2456, 0.7605, 0.1897], ["Ti", 0.7285, 0.3346, 0.4566], ["O", 0.3214, 0.94, 0.8324], ["O", 0.2138, 0.5919, 0.5755], ["O", 0.3734, 0.4879, 0.3817], ["Ti", 0.5435, 0.4815, 0.3538], ["O", 0.4365, 0.645, 0.9208], ["O", 0.8596, 0.8651, 0.1031], ["O", 0.0871, 0.0611, 0.1617], ["O", 0.0819, 0.7157, 0.1536], ["O", 0.9428, 0.8462, 0.3254], ["O", 0.4186, 0.4725, 0.6398], ["O", 0.0782, 0.5676, 0.9367], ["O", 0.556, 0.0479, 0.3981], ["O", 0.1222, 0.7267, 0.7864], ["Al", 0.3523, 0.5164, 0.9825], ["Al", 0.1811, 0.2904, 0.0019], ["O", 0.689, 0.1966, 0.5691], ["O", 0.8282, 0.8353, 0.5128], ["Ti", 0.1118, 0.7488, 0.9499], ["O", 0.0872, 0.9026, 0.9505], ["Al", 0.6611, 0.6828, 0.0669], ["O", 0.2705, 0.7675, 0.0218], ["Al", 0.9263, 0.738, 0.4382], ["Al", 0.5761, 0.4369, 0.6515], ["Ti", 0.9327, 0.74, 0.1815], ["Al", 0.1312, 0.4756, 0.8238], ["O", 0.1759, 0.4349, 0.2709], ["O", 0.8858, 0.3319, 0.4997], ["O", 0.5249, 0.8976, 0.8808], ["O", 0.2448, 0.1493, 0.9944], ["Al", 0.1354, 0.119, 0.3084], ["O", 0.8598, 0.1261, 0.1217], ["O", 0.4691, 0.4049, 0.9558], ["Ti", 0.1308, 0.0193, 0.6054], ["Al", 0.6476, 0.0929, 0.2942], ["O", 0.7337, 0.4061, 0.6445]]}, "run_times": ["r²SCAN and HSE06 on the channel in our DFT code, 2 runs (3 to 12 atoms): 17 to 235 s each on 16 vCPUs (AMD EPYC, Intel Xeon).", "melt, quench and vibrations of the glass with PET-MAD, 6 runs (116 atoms): 2,642 to 3,675 s each on 4 vCPUs (AMD EPYC).", "r²SCAN relaxation of the glass in our DFT code, 6 runs (116 atoms): 158 to 396 s each on 16 vCPUs (AMD EPYC, Intel Xeon).", "levels of the glass in our DFT code, once with HSE06 and twice with dielectric-dependent PBE0, 6 runs (116 atoms): 231 to 496 s each on 16 vCPUs (AMD EPYC, Intel Xeon).", "melt and quench of the film with PET-MAD, 16 runs (166 atoms): 1,756 to 3,753 s each on 4 vCPUs (AMD EPYC, Intel Xeon).", "relaxation of the sheet on the film with PET-MAD and D3, 16 runs (202 atoms): 472 to 1,254 s each on 4 vCPUs (AMD EPYC).", "r²SCAN+rVV10 relaxation of the stack in our DFT code, 16 runs (202 atoms): 132 to 558 s each on 16 vCPUs (AMD EPYC, Intel Xeon)."]}